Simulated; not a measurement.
{"formula": "WMo5Rh6", "space_group": "Cmmm", "property": "relaxed structure and formation energy", "method": {"name": "r²SCAN", "program": "dft", "known_error": "On alloys and other crystals with few anions or none in our tests, it missed measured formation enthalpies by 0.05 eV per atom and volumes by 1.5% on average. Its competing phases and elements may have used any of our builds. Put on one zero, their energies agreed within 0.13 meV per atom in nine of ten, but about one magnetic run in fifty ended in another state."}, "notes": ["A learned potential took the relaxation's first steps, and DFT finished it. No distortion of lower symmetry was looked for, except any that an order of spins or orbitals brings, so the crystal may be unstable against one.", "The values with spin–orbit coupling rest on a further run, with no atom moved. All the others leave it out.", "The hull is built from a list of measured and predicted phases of these elements, in the same method. Most of those were relaxed by a learned potential and then loosely by DFT, which in a few left the potential's cell as it was.", "In our tests the cohesive energies of 22 transition metals missed by 0.4 eV per atom on average, and a compound carries its elements' errors in proportion.", "The states at the Fermi level are averaged over about 0.1 eV.", "A label such as Mo1 counts that element's sites, in the structure's order.", "The formation energy is relative to bcc W, bcc Mo and fcc Rh.", "Our list of phases has no other structure of this formula, so none was compared."], "structure": {"cell": {"a": 3.859, "b": 11.579, "c": 7.794}, "sites": [["W", "2a", 0, 0, 0], ["Mo", "2d", 0, 0, 0.5], ["Mo", "4i", 0, 0.3327, 0], ["Mo", "4j", 0, 0.3335, 0.5], ["Rh", "4l", 0, 0.5, 0.2489], ["Rh", "8n", 0, 0.1665, 0.2496]], "relaxed_in": "r²SCAN", "before_relaxation": {"source": "a calculated one from the Alexandria database", "space_group": "Cmmm", "cell": {"a": 3.897, "b": 11.657, "c": 7.854}, "sites": [["W", "2a", 0, 0, 0], ["Mo", "2d", 0, 0, 0.5], ["Mo", "4i", 0, 0.3327, 0], ["Mo", "4j", 0, 0.3335, 0.5], ["Rh", "4l", 0, 0.5, 0.2491], ["Rh", "8n", 0, 0.1665, 0.2497]]}}, "values": {"formation_energy_eV_per_atom": -0.179, "energy_above_hull_meV_per_atom": 16, "cohesive_energy_eV_per_atom": 5.91, "band_gap_eV": 0.0, "states_at_fermi_level_per_eV_per_atom": 0.47, "unenhanced_sommerfeld_coefficient_mJ_per_K2_per_mol_of_atoms": 1.12, "density_g_per_cm3": 12.22, "volume_Å3_per_atom": 14.51, "magnetic_order": "none", "formation_energy_with_spin_orbit_eV_per_atom": -0.175, "band_gap_with_spin_orbit_eV": 0.0, "states_at_fermi_level_with_spin_orbit_per_eV_per_atom": 0.48, "dimensions_of_bonding": 3, "is_polar": false, "nearest_neighbours_Å": {"Mo–Mo": 2.72, "Rh–Rh": 2.73, "W–Mo": 2.73}, "neighbours": {"W": "4 Mo at 2.73 Å and 8 Rh at 2.74 Å [cuboctahedron]", "Mo1": "4 Mo at 2.73 Å and 8 Rh (4 at 2.74 and 4 at 2.75 Å) [cuboctahedron]", "Mo2": "2 Mo at 2.72 Å, 2 W at 2.73 Å and 8 Rh at 2.74 Å [cuboctahedron]", "Mo3": "4 Mo at 2.73 Å and 8 Rh (4 at 2.74 and 4 at 2.75 Å) [cuboctahedron]", "Rh1": "4 Rh at 2.73 Å, 2 W at 2.74 Å and 6 Mo (2 at 2.74 and 4 at 2.75 Å) [cuboctahedron]", "Rh2": "4 Rh at 2.73 Å, 7 Mo (6 at 2.74 and 1 at 2.75 Å) and 1 W at 2.74 Å [cuboctahedron]"}, "shortest_distances_of_other_pairs_Å": {"W–W": 3.86}, "lowest_mixture_of_other_formulas": [{"formula": "MoRh2", "space_group": "Pnma", "share_of_atoms": 0.5, "formation_energy_eV_per_atom": -0.256, "structure_is_from": "Alexandria"}, {"formula": "WRh2", "space_group": "Pnma", "share_of_atoms": 0.25, "formation_energy_eV_per_atom": -0.264, "structure_is_from": "Alexandria"}, {"formula": "Mo", "share_of_atoms": 0.25}], "energy_above_that_mixture_meV_per_atom": 16}, "notes_on_the_results": {"notes": ["No lower state came from starting with parallel spins."]}, "run_times": {"relaxation_and_ground_state": ["The learned potential PET-MAD, first guess at the structure, which DFT may not use (12 atoms): 18 s on 4 vCPUs (AMD EPYC).", "r²SCAN single point, 4 runs (12 atoms): from 16 s (216 k-points, light settings) to 42 s (216 k-points, spin-polarised, light settings) on 4 vCPUs (Intel Xeon), summing to 1.8 min.", "r²SCAN single point (12 atoms, 540 k-points): 7 s on 16 vCPUs (AMD EPYC).", "r²SCAN relaxation, 2 runs (12 atoms): 9 s (240 k-points, 5 steps) and 14 s (540 k-points, 4 steps) on 16 vCPUs (AMD EPYC).", "r²SCAN single point with band energies (12 atoms, 240 k-points, bands at 204 k-points): 10 s on 16 vCPUs (AMD EPYC).", "r²SCAN single point with density of states (12 atoms, 108 k-points, 864-point k-mesh for the density of states): 27 s on 16 vCPUs (Intel Xeon).", "r²SCAN+SOC single point with density of states (12 atoms, 108 k-points, 864-point k-mesh for the density of states): 30 s on 16 vCPUs (AMD EPYC).", "Together these used 34 vCPU-minutes."]}}